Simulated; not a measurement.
{"formula": "ScRhAs", "space_group": "P-62m", "property": "optical response and colour of a metal", "method": {"name": "r²SCAN", "program": "dft", "known_error": "In our tests on 21 metals, its reflectance near 633 nm missed the measured one by 4 percentage points in the median, but by 19 to 28 in copper, TiN and AuAl₂, and in an earlier test by 38 in VN."}, "notes": ["The spectrum is that of independent particles, without local fields or spin–orbit coupling. The free electrons' damping isn't calculated, but taken as 0.1 eV. The transitions between bands are smeared by 0.1 eV, and their lifetimes, which would smooth peaks and dips, are left out.", "A reflectance is a flat surface's at normal incidence, and the colour is that of its mirror reflection in daylight. They and ε are means over polarisations. The film is free-standing and has that mean ε, and the sunlight is AM1.5G. The sphere is far smaller than the wavelength, and a value for a range is a mean over photon energy.", "The lowest plasmon is taken as the first energy at which ε₁ rises through zero with an ε₂ under 2, or under 5 if that zero is sharp. The strongest peak of energy loss can lie far higher. Over 8 eV ε₁ often grazes zero, so the plasmon can be many eV wide, and another zero could have counted. Its energy hasn't been tested against measurement."], "structure": {"cell": {"a": 6.595, "c": 3.902}, "sites": [["Sc", "3f", 0.4194, 0, 0], ["Rh", "3g", 0.7524, 0, 0.5], ["As", "1a", 0, 0, 0], ["As", "2d", "1/3", "2/3", 0.5]], "relaxed_in": "r²SCAN", "starting_structure": "a calculated one from the Open Quantum Materials Database"}, "values": {"unscreened_plasma_energy_of_free_electrons_eV": 2.94, "least_unscreened_plasma_energy_over_polarisations_eV": 2.3, "polarisation_of_plasmon_and_onset": "along c", "lowest_plasmon_eV": 19.73, "interband_onset_eV": null, "reflectance_percent": {"450 nm": 46, "550 nm": 44, "633 nm": 43, "650 nm": 44}, "permittivity_at_633_nm": {"ε1": 8.5, "ε2": 14}, "interband_ε2": {"0.5 eV": 32, "0.75 eV": 17, "1 eV": 12, "1.25 eV": 14, "1.5 eV": 16, "2 eV": 14, "3 eV": 17, "5 eV": 8.5}, "colour_CIELAB": {"L*": 72, "a*": 1, "b*": -2, "C*": 2}, "sunlight_absorbed_by_an_opaque_piece_percent": 53, "daylight_through_a_10_nm_film_percent": 28, "width_of_hyperbolic_range_eV": 0.0, "absorption_of_a_small_sphere_in_water_um2_per_um3": {"400 to 700 nm": 11, "700 to 1350 nm": 5.6}, "mean_interband_ε2_from_800_to_2500_nm": 17}, "ground_state": {"method": "r²SCAN", "program": "dft", "energy_above_hull_meV_per_atom": 0, "magnetic_order": "none"}, "notes_on_the_results": {"notes": ["The free electrons' plasma energy is 2.94 eV (2.3 across c and 3.9 along c). The plasmon is given for light polarised along c, where the crystal conducts best. That polarisation's ε₁ first rises through zero at 1.11 eV, but with an ε₂ of 16 that is too damped to count as a plasmon. The lowest zero that is sharp, or has little loss, is the plasmon at 19.73 eV.", "Up to 8 eV, the mean ε₂ of the transitions between bands has a local peak of 18 at 3.1 eV. For light polarised along c, the ε₂ of the transitions between bands is already over 1 at 0.3 eV, the lowest energy that is looked at, so no onset is given. A clear window, in which it stays under 1 just above the plasmon, is looked for only where the plasmon lies under 5 eV.", "At 633 nm, depending on the polarisation, it reflects 44% across c and 41% along c, a contrast of 3 points.", "The absorption of a small sphere of it in water has no strong, clear peak between 0.5 and 5 eV, but rises to 52 μm² per μm³ by 5 eV. The sphere's plasmon needs ε₁ near −3.5 and a small ε₂.", "From 3.22 eV to 3.90 eV, ε₁ is negative for one polarisation and positive for another, and that is the widest of several such stretches. But to count as hyperbolic it has to be larger in size than ε₂ in both, and no such range is 0.05 eV wide. Within that stretch it comes nearest at 3.56 eV, where ε is −3.5 + 13i across c and 4.5 + 10i along c."]}, "run_times": {"this_property": ["r²SCAN single point with independent-particle optics (9 atoms, 539 k-points, 141 bands, k·p interpolation between the k-points): 1.7 min on 4 vCPUs (AMD EPYC)."]}}